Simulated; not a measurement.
{"formula": "V4O7", "space_group": "P-1", "property": "sound speeds, the Debye temperature, and rough estimates of the thermal conductivity", "method": {"name": "Christoffel's equation for sound, starting from the crystal as relaxed in PBE+U (U = 2.4 eV on V)", "program": "dft", "run_in": "PBE+U", "by_quantity": ["Debye temperature, longitudinal speed of sound, transverse speed of sound: PBE+U, from the elastic constants"], "in_general": "The elastic constants, from strained cells in the ground state's own method, give the speeds and the Debye temperature. Cahill's model gives the conductivity of a glass, and Slack's formula a rough one for the crystal, with no scattering calculated and the anharmonicity guessed from Poisson's ratio. In our test on 51 measured crystals, with r²SCAN's elastic constants, Slack's was typically off by a factor of 2.6, either way. The ground state's own program gives the stresses. Our own scripts fit the elastic constants to them, and apply the published formulas."}, "structure": {"cell": {"a": 5.608, "b": 6.929, "c": 7.042, "alpha": 63.24, "beta": 71.45, "gamma": 76.47}, "sites": [["V", "2i", 0.1917, 0.0969, 0.2568], ["V", "2i", 0.1873, 0.1021, 0.7539], ["V", "2i", 0.2743, 0.6318, 0.5936], ["V", "2i", 0.2785, 0.6269, 0.0882], ["O", "2i", 0.03, 0.1681, 0.015], ["O", "2i", 0.0867, 0.4011, 0.2496], ["O", "2i", 0.164, 0.7724, 0.3025], ["O", "2i", 0.1996, 0.9436, 0.5737], ["O", "2i", 0.3578, 0.3282, 0.5942], ["O", "2i", 0.4056, 0.5256, 0.8492], ["O", "2i", 0.4522, 0.8889, 0.8712]], "relaxed_in": "PBE+U (U = 2.4 eV on V)", "starting_structure": "a measured one from the Crystallography Open Database"}, "values": {"longitudinal_sound_speed_of_a_polycrystal_in_km/s": 8.21, "shear_sound_speed_of_a_polycrystal_in_km/s": 4.33, "Debye_mean_of_the_sound_speeds_in_km/s": 4.82, "highest_sound_speed_in_any_direction_in_km/s": 8.83, "lowest_sound_speed_in_any_direction_in_km/s": 3.64, "acoustic_impedance_of_a_polycrystal_in_MRayl": 37.4, "Debye_temperature_from_the_elastic_constants_in_K": 656, "least_lattice_thermal_conductivity_at_300_K_by_Cahill's_model_in_W/(m_K)": 1.45, "lattice_thermal_conductivity_at_300_K_by_Slack's_formula_in_W/(m_K)": 7.0}, "notes_on_the_results": {"notes": ["Sound, from the elastic constants by the DFT code's PBE+U: in a polycrystal 8.21 km/s lengthwise and 4.33 in shear, from a bulk modulus of 194 GPa, a shear modulus of 85.3 GPa and a density of 4.55 g/cm³. Its acoustic impedance is 37.4 MRayl.", "The three waves' speeds in km/s are 8.31, 4.68 and 3.99 along a; 8.29, 4.32 and 4.08 along b; 8.36, 4.39 and 3.70 along c. Over all directions they range from 3.64 to 8.83.", "Debye temperature: 656 K, from a mean speed of 4.82 km/s, which is over the single crystal's directions and weights the slowest waves most.", "Cahill's model gives 1.45 W/(m K) at 300 K for the conductivity that its lattice would have as a glass, which is roughly the least that it could have.", "Slack's formula gives 7 W/(m K) at 300 K, for 22 atoms in the primitive cell and a Grüneisen parameter of 1.82, which is only guessed from Poisson's ratio, 0.31. No scattering of phonons was calculated."]}, "run_times": {"this_calculation": ["PBE+U relaxation in a fixed cell for the elastic constants, 13 runs (22 atoms, 252 k-points, spin-polarised): from 3.5 min (3 steps) to 15 min (8 steps) on 16 vCPUs, summing to 94 min."]}}